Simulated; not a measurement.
{"series": "Core levels after adsorption of Hf(MeCp)2Me(OMe) on hydroxylated crystalline oxides", "what_changes": "the oxide", "about": "These values are gathered from the members' own records, and the series may have further members that aren't given here. A pair of members is compared in the methods that have both. The methods disagree on it if two put it in opposite orders, each by more than any stated margin, and it's otherwise too close to tell if one is within that margin. Signs are counted likewise. A percentage is null where the mean size is within the margin. Agreement between methods doesn't show that they're right.", "quantities": [{"quantity": "Hf 4f7/2 binding energy from the clean face's vacuum level, in eV", "methods_and_checks": ["Plane-wave PAW DFT in VASP 6.6.1, as the difference of total energies with and without a core hole, corrected on a surface for the hole's periodic images. Each functional takes the same structure, which r²SCAN+rVV10 in our DFT code relaxed, mostly from a learned potential's proposal. Each element's binding energies are tied to one measured line, so the functionals' agreement on their size shows little, and it's their changes between members that test them. The runs have a frozen core, and on our test molecules r²SCAN's 2p shifts of Al, Si, P and S were on average 6 to 7% larger than all-electron PySCF's, by up to 0.6 eV, and some metals' were off by as large a share or more. A small shift whose initial- and final-state parts nearly cancel can be off by a larger one. A member with unlike atoms of an element gives the sort that its note names. Unless the quantity names an element, that atom can be of another element from one member to the next, as the one that binds comes first. Outside metals each face has its own zero, its vacuum level, so a change of binding energy between faces includes that of their potentials, and spectra wouldn't show it as it stands. Members can differ in their site and coverage, and their own records have the known errors."], "members": [{"member": "hydroxylated α-Al₂O₃(0001), with 15.3 bridging OH per nm²", "note": "4f7/2 of Hf in Hf(MeCp)2Me(OMe) (which has no bond to the surface), bonded to O and 11 C; its sort is unchecked against measurements", "r²SCAN": 20.21, "HSE06": 20.06, "PBEsol": 19.97}, {"member": "α-cristobalite SiO₂(101) with 4.9 single silanols per nm²", "note": "4f7/2 of Hf in Hf(MeCp)2Me(OMe) (which has no bond to the surface), bonded to O and 11 C; its sort is unchecked against measurements", "r²SCAN": 21.17, "HSE06": 21.03, "PBEsol": 20.93}, {"member": "hydroxylated monoclinic ZrO₂(-111), with 4.5 bridging OH per nm²", "note": "4f7/2 of Hf in Hf(MeCp)2Me(OMe), bonded to O and 11 C, and to O of the surface; its sort is unchecked against measurements", "r²SCAN": 20.81, "HSE06": 20.7, "PBEsol": 20.54}, {"member": "hydroxylated monoclinic HfO₂(-111), with 2.3 terminal OH and 2.3 bridging OH per nm²", "note": "4f7/2 of Hf in Hf(MeCp)2Me(OMe), bonded to O and 11 C, and to O of the surface; its own record has a doubt; its sort is unchecked against measurements", "r²SCAN": 21.06, "HSE06": 20.97, "PBEsol": 20.79}], "agreement": {"margin": 0.1, "all methods": {"on_each_member's_sign": {"agree": 4, "disagree": 0}, "on_each_pair's_order": {"agree": 5, "disagree": 0, "too_close_to_tell": 1}}, "HSE06 against r²SCAN": {"on_each_member's_sign": {"agree": 4, "disagree": 0}, "on_each_pair's_order": {"agree": 5, "disagree": 0, "too_close_to_tell": 1}, "mean_difference": -0.123, "mean_absolute_difference_as_percent_of_the_mean_size": 0.6, "mean_absolute_difference_in_changes_between_members_as_percent_of_their_mean_size": 6.7}, "PBEsol against r²SCAN": {"on_each_member's_sign": {"agree": 4, "disagree": 0}, "on_each_pair's_order": {"agree": 6, "disagree": 0}, "mean_difference": -0.255, "mean_absolute_difference_as_percent_of_the_mean_size": 1.2, "mean_absolute_difference_in_changes_between_members_as_percent_of_their_mean_size": 3.8}}}, {"quantity": "shift from free Hf(MeCp)2Me(OMe)'s Hf bonded to O and 11 C, in eV", "methods_and_checks": ["Plane-wave PAW DFT in VASP 6.6.1, as the difference of total energies with and without a core hole, corrected on a surface for the hole's periodic images. Each functional takes the same structure, which r²SCAN+rVV10 in our DFT code relaxed, mostly from a learned potential's proposal. Each element's binding energies are tied to one measured line, so the functionals' agreement on their size shows little, and it's their changes between members that test them. The runs have a frozen core, and on our test molecules r²SCAN's 2p shifts of Al, Si, P and S were on average 6 to 7% larger than all-electron PySCF's, by up to 0.6 eV, and some metals' were off by as large a share or more. A small shift whose initial- and final-state parts nearly cancel can be off by a larger one. A member with unlike atoms of an element gives the sort that its note names. Unless the quantity names an element, that atom can be of another element from one member to the next, as the one that binds comes first. Outside metals each face has its own zero, its vacuum level, so a change of binding energy between faces includes that of their potentials, and spectra wouldn't show it as it stands. Members can differ in their site and coverage, and their own records have the known errors."], "members": [{"member": "hydroxylated α-Al₂O₃(0001), with 15.3 bridging OH per nm²", "note": "4f7/2 of Hf in Hf(MeCp)2Me(OMe) (which has no bond to the surface), bonded to O and 11 C; counted from free Hf(MeCp)2Me(OMe)'s Hf bonded to O and 11 C; its sort is unchecked against measurements", "r²SCAN": -0.62, "HSE06": -0.63, "PBEsol": -0.65}, {"member": "α-cristobalite SiO₂(101) with 4.9 single silanols per nm²", "note": "4f7/2 of Hf in Hf(MeCp)2Me(OMe) (which has no bond to the surface), bonded to O and 11 C; counted from free Hf(MeCp)2Me(OMe)'s Hf bonded to O and 11 C; its sort is unchecked against measurements", "r²SCAN": 0.34, "HSE06": 0.34, "PBEsol": 0.31}, {"member": "hydroxylated monoclinic ZrO₂(-111), with 4.5 bridging OH per nm²", "note": "4f7/2 of Hf in Hf(MeCp)2Me(OMe), bonded to O and 11 C, and to O of the surface; counted from free Hf(MeCp)2Me(OMe)'s Hf bonded to O and 11 C; its sort is unchecked against measurements", "r²SCAN": -0.02, "HSE06": 0.02, "PBEsol": -0.07}, {"member": "hydroxylated monoclinic HfO₂(-111), with 2.3 terminal OH and 2.3 bridging OH per nm²", "note": "4f7/2 of Hf in Hf(MeCp)2Me(OMe), bonded to O and 11 C, and to O of the surface; counted from free Hf(MeCp)2Me(OMe)'s Hf bonded to O and 11 C; its own record has a doubt; its sort is unchecked against measurements", "r²SCAN": 0.23, "HSE06": 0.28, "PBEsol": 0.18}], "agreement": {"margin": 0.1, "all methods": {"on_each_member's_sign": {"agree": 3, "disagree": 0, "too_close_to_tell": 1}, "on_each_pair's_order": {"agree": 5, "disagree": 0, "too_close_to_tell": 1}}, "HSE06 against r²SCAN": {"on_each_member's_sign": {"agree": 3, "disagree": 0, "too_close_to_tell": 1}, "on_each_pair's_order": {"agree": 5, "disagree": 0, "too_close_to_tell": 1}, "mean_difference": 0.02, "mean_absolute_difference_as_percent_of_the_mean_size": 8.3, "mean_absolute_difference_in_changes_between_members_as_percent_of_their_mean_size": 7.0}, "PBEsol against r²SCAN": {"on_each_member's_sign": {"agree": 3, "disagree": 0, "too_close_to_tell": 1}, "on_each_pair's_order": {"agree": 6, "disagree": 0}, "mean_difference": -0.04, "mean_absolute_difference_as_percent_of_the_mean_size": 13.2, "mean_absolute_difference_in_changes_between_members_as_percent_of_their_mean_size": 2.6}}}, {"quantity": "O 1s binding energy from the clean face's vacuum level, in eV", "methods_and_checks": ["Plane-wave PAW DFT in VASP 6.6.1, as the difference of total energies with and without a core hole, corrected on a surface for the hole's periodic images. Each functional takes the same structure, which r²SCAN+rVV10 in our DFT code relaxed, mostly from a learned potential's proposal. Each element's binding energies are tied to one measured line, so the functionals' agreement on their size shows little, and it's their changes between members that test them. The runs have a frozen core, and on our test molecules r²SCAN's 2p shifts of Al, Si, P and S were on average 6 to 7% larger than all-electron PySCF's, by up to 0.6 eV, and some metals' were off by as large a share or more. A small shift whose initial- and final-state parts nearly cancel can be off by a larger one. A member with unlike atoms of an element gives the sort that its note names. Unless the quantity names an element, that atom can be of another element from one member to the next, as the one that binds comes first. Outside metals each face has its own zero, its vacuum level, so a change of binding energy between faces includes that of their potentials, and spectra wouldn't show it as it stands. Members can differ in their site and coverage, and their own records have the known errors."], "members": [{"member": "hydroxylated α-Al₂O₃(0001), with 15.3 bridging OH per nm²", "note": "1s of O in Hf(MeCp)2Me(OMe) (which has no bond to the surface), bonded to C and Hf; its sort is unchecked against measurements", "r²SCAN": 535.58, "HSE06": 535.49, "PBEsol": 535.72}, {"member": "α-cristobalite SiO₂(101) with 4.9 single silanols per nm²", "note": "1s of O in Hf(MeCp)2Me(OMe) (which has no bond to the surface), bonded to C and Hf; its sort is unchecked against measurements", "r²SCAN": 536.83, "HSE06": 536.75, "PBEsol": 536.97}, {"member": "hydroxylated monoclinic ZrO₂(-111), with 4.5 bridging OH per nm²", "note": "1s of O in Hf(MeCp)2Me(OMe), bonded to C and Hf, and to Zr of the surface; its sort is unchecked against measurements", "r²SCAN": 535.78, "HSE06": 535.75, "PBEsol": 535.9}, {"member": "hydroxylated monoclinic HfO₂(-111), with 2.3 terminal OH and 2.3 bridging OH per nm²", "note": "1s of O in Hf(MeCp)2Me(OMe), bonded to C and Hf, and to Hf of the surface; its own record has a doubt; its sort is unchecked against measurements", "r²SCAN": 536.59, "HSE06": 536.56, "PBEsol": 536.68}], "agreement": {"margin": 0.1, "all methods": {"on_each_member's_sign": {"agree": 4, "disagree": 0}, "on_each_pair's_order": {"agree": 6, "disagree": 0}}, "HSE06 against r²SCAN": {"on_each_member's_sign": {"agree": 4, "disagree": 0}, "on_each_pair's_order": {"agree": 6, "disagree": 0}, "mean_difference": -0.0575, "mean_absolute_difference_as_percent_of_the_mean_size": 0.0, "mean_absolute_difference_in_changes_between_members_as_percent_of_their_mean_size": 5.0}, "PBEsol against r²SCAN": {"on_each_member's_sign": {"agree": 4, "disagree": 0}, "on_each_pair's_order": {"agree": 6, "disagree": 0}, "mean_difference": 0.122, "mean_absolute_difference_as_percent_of_the_mean_size": 0.0, "mean_absolute_difference_in_changes_between_members_as_percent_of_their_mean_size": 3.7}}}, {"quantity": "shift from free Hf(MeCp)2Me(OMe)'s O bonded to C and Hf, in eV", "methods_and_checks": ["Plane-wave PAW DFT in VASP 6.6.1, as the difference of total energies with and without a core hole, corrected on a surface for the hole's periodic images. Each functional takes the same structure, which r²SCAN+rVV10 in our DFT code relaxed, mostly from a learned potential's proposal. Each element's binding energies are tied to one measured line, so the functionals' agreement on their size shows little, and it's their changes between members that test them. The runs have a frozen core, and on our test molecules r²SCAN's 2p shifts of Al, Si, P and S were on average 6 to 7% larger than all-electron PySCF's, by up to 0.6 eV, and some metals' were off by as large a share or more. A small shift whose initial- and final-state parts nearly cancel can be off by a larger one. A member with unlike atoms of an element gives the sort that its note names. Unless the quantity names an element, that atom can be of another element from one member to the next, as the one that binds comes first. Outside metals each face has its own zero, its vacuum level, so a change of binding energy between faces includes that of their potentials, and spectra wouldn't show it as it stands. Members can differ in their site and coverage, and their own records have the known errors."], "members": [{"member": "hydroxylated α-Al₂O₃(0001), with 15.3 bridging OH per nm²", "note": "1s of O in Hf(MeCp)2Me(OMe) (which has no bond to the surface), bonded to C and Hf; counted from free Hf(MeCp)2Me(OMe)'s O bonded to C and Hf; its sort is unchecked against measurements", "r²SCAN": -0.87, "HSE06": -0.86, "PBEsol": -0.9}, {"member": "α-cristobalite SiO₂(101) with 4.9 single silanols per nm²", "note": "1s of O in Hf(MeCp)2Me(OMe) (which has no bond to the surface), bonded to C and Hf; counted from free Hf(MeCp)2Me(OMe)'s O bonded to C and Hf; its sort is unchecked against measurements", "r²SCAN": 0.38, "HSE06": 0.4, "PBEsol": 0.35}, {"member": "hydroxylated monoclinic ZrO₂(-111), with 4.5 bridging OH per nm²", "note": "1s of O in Hf(MeCp)2Me(OMe), bonded to C and Hf, and to Zr of the surface; counted from free Hf(MeCp)2Me(OMe)'s O bonded to C and Hf; its sort is unchecked against measurements", "r²SCAN": -0.66, "HSE06": -0.59, "PBEsol": -0.71}, {"member": "hydroxylated monoclinic HfO₂(-111), with 2.3 terminal OH and 2.3 bridging OH per nm²", "note": "1s of O in Hf(MeCp)2Me(OMe), bonded to C and Hf, and to Hf of the surface; counted from free Hf(MeCp)2Me(OMe)'s O bonded to C and Hf; its own record has a doubt; its sort is unchecked against measurements", "r²SCAN": 0.14, "HSE06": 0.21, "PBEsol": 0.06}], "agreement": {"margin": 0.1, "all methods": {"on_each_member's_sign": {"agree": 3, "disagree": 0, "too_close_to_tell": 1}, "on_each_pair's_order": {"agree": 6, "disagree": 0}}, "HSE06 against r²SCAN": {"on_each_member's_sign": {"agree": 4, "disagree": 0}, "on_each_pair's_order": {"agree": 6, "disagree": 0}, "mean_difference": 0.0425, "mean_absolute_difference_as_percent_of_the_mean_size": 8.3, "mean_absolute_difference_in_changes_between_members_as_percent_of_their_mean_size": 5.1}, "PBEsol against r²SCAN": {"on_each_member's_sign": {"agree": 3, "disagree": 0, "too_close_to_tell": 1}, "on_each_pair's_order": {"agree": 6, "disagree": 0}, "mean_difference": -0.0475, "mean_absolute_difference_as_percent_of_the_mean_size": 9.3, "mean_absolute_difference_in_changes_between_members_as_percent_of_their_mean_size": 3.7}}}, {"quantity": "C 1s binding energy from the clean face's vacuum level, in eV", "methods_and_checks": ["Plane-wave PAW DFT in VASP 6.6.1, as the difference of total energies with and without a core hole, corrected on a surface for the hole's periodic images. Each functional takes the same structure, which r²SCAN+rVV10 in our DFT code relaxed, mostly from a learned potential's proposal. Each element's binding energies are tied to one measured line, so the functionals' agreement on their size shows little, and it's their changes between members that test them. The runs have a frozen core, and on our test molecules r²SCAN's 2p shifts of Al, Si, P and S were on average 6 to 7% larger than all-electron PySCF's, by up to 0.6 eV, and some metals' were off by as large a share or more. A small shift whose initial- and final-state parts nearly cancel can be off by a larger one. A member with unlike atoms of an element gives the sort that its note names. Unless the quantity names an element, that atom can be of another element from one member to the next, as the one that binds comes first. Outside metals each face has its own zero, its vacuum level, so a change of binding energy between faces includes that of their potentials, and spectra wouldn't show it as it stands. Members can differ in their site and coverage, and their own records have the known errors."], "members": [{"member": "hydroxylated α-Al₂O₃(0001), with 15.3 bridging OH per nm²", "note": "1s of C in Hf(MeCp)2Me(OMe) (which has no bond to the surface), bonded to H, 2 C and Hf; its sort is unchecked against measurements", "r²SCAN": 289.03, "HSE06": 289.11, "PBEsol": 289.09}, {"member": "α-cristobalite SiO₂(101) with 4.9 single silanols per nm²", "note": "1s of C in Hf(MeCp)2Me(OMe) (which has no bond to the surface), bonded to H, 2 C and Hf; its sort is unchecked against measurements", "r²SCAN": 289.99, "HSE06": 290.06, "PBEsol": 290.04}, {"member": "hydroxylated monoclinic ZrO₂(-111), with 4.5 bridging OH per nm²", "note": "1s of C in Hf(MeCp)2Me(OMe), bonded to 3 H and Hf; its sort is unchecked against measurements", "r²SCAN": 287.64, "HSE06": 287.68, "PBEsol": 287.74}, {"member": "hydroxylated monoclinic HfO₂(-111), with 2.3 terminal OH and 2.3 bridging OH per nm²", "note": "1s of C in Hf(MeCp)2Me(OMe), bonded to 3 H and O; its own record has a doubt; its sort is unchecked against measurements", "r²SCAN": 291.15, "HSE06": 291.18, "PBEsol": 291.03}]}, {"quantity": "shift from free Hf(MeCp)2Me(OMe)'s C bonded to H, 2 C and Hf, in eV", "methods_and_checks": ["Plane-wave PAW DFT in VASP 6.6.1, as the difference of total energies with and without a core hole, corrected on a surface for the hole's periodic images. Each functional takes the same structure, which r²SCAN+rVV10 in our DFT code relaxed, mostly from a learned potential's proposal. Each element's binding energies are tied to one measured line, so the functionals' agreement on their size shows little, and it's their changes between members that test them. The runs have a frozen core, and on our test molecules r²SCAN's 2p shifts of Al, Si, P and S were on average 6 to 7% larger than all-electron PySCF's, by up to 0.6 eV, and some metals' were off by as large a share or more. A small shift whose initial- and final-state parts nearly cancel can be off by a larger one. A member with unlike atoms of an element gives the sort that its note names. Unless the quantity names an element, that atom can be of another element from one member to the next, as the one that binds comes first. Outside metals each face has its own zero, its vacuum level, so a change of binding energy between faces includes that of their potentials, and spectra wouldn't show it as it stands. Members can differ in their site and coverage, and their own records have the known errors."], "members": [{"member": "hydroxylated α-Al₂O₃(0001), with 15.3 bridging OH per nm²", "note": "1s of C in Hf(MeCp)2Me(OMe) (which has no bond to the surface), bonded to H, 2 C and Hf; counted from free Hf(MeCp)2Me(OMe)'s C bonded to H, 2 C and Hf (the one at 289.61 eV in r²SCAN, 1.41, 1.42 and 2.54 Å from its heavy neighbours); its sort is unchecked against measurements. Of its like atoms that share a line, only the one with the hole gives the shift. They differ in the gas, so a step to another member can include a change of atom.", "r²SCAN": -0.58, "HSE06": -0.58, "PBEsol": -0.62}, {"member": "α-cristobalite SiO₂(101) with 4.9 single silanols per nm²", "note": "1s of C in Hf(MeCp)2Me(OMe) (which has no bond to the surface), bonded to H, 2 C and Hf; counted from free Hf(MeCp)2Me(OMe)'s C bonded to H, 2 C and Hf (the mean of 8 such atoms, at 289.80 eV in r²SCAN, which lie from 289.61 to 289.94); its sort is unchecked against measurements", "r²SCAN": 0.18, "HSE06": 0.18, "PBEsol": 0.14}, {"member": "hydroxylated monoclinic ZrO₂(-111), with 4.5 bridging OH per nm²", "note": "1s of C in Hf(MeCp)2Me(OMe), bonded to H, 2 C and Hf; counted from free Hf(MeCp)2Me(OMe)'s C bonded to H, 2 C and Hf (the mean of 8 such atoms, at 289.80 eV in r²SCAN, which lie from 289.61 to 289.94); its sort is unchecked against measurements", "r²SCAN": -0.67, "HSE06": -0.67, "PBEsol": -0.7}, {"member": "hydroxylated monoclinic HfO₂(-111), with 2.3 terminal OH and 2.3 bridging OH per nm²", "note": "1s of C in Hf(MeCp)2Me(OMe), bonded to H, 2 C and Hf; counted from free Hf(MeCp)2Me(OMe)'s C bonded to H, 2 C and Hf (the mean of 8 such atoms, at 289.80 eV in r²SCAN, which lie from 289.61 to 289.94); its own record has a doubt; its sort is unchecked against measurements", "r²SCAN": -0.25, "HSE06": -0.25, "PBEsol": -0.29}], "agreement": {"margin": 0.1, "all methods": {"on_each_member's_sign": {"agree": 4, "disagree": 0}, "on_each_pair's_order": {"agree": 5, "disagree": 0, "too_close_to_tell": 1}}, "HSE06 against r²SCAN": {"on_each_member's_sign": {"agree": 4, "disagree": 0}, "on_each_pair's_order": {"agree": 5, "disagree": 0, "too_close_to_tell": 1}, "mean_difference": 0.0, "mean_absolute_difference_as_percent_of_the_mean_size": 0.0, "mean_absolute_difference_in_changes_between_members_as_percent_of_their_mean_size": 0.0}, "PBEsol against r²SCAN": {"on_each_member's_sign": {"agree": 4, "disagree": 0}, "on_each_pair's_order": {"agree": 5, "disagree": 0, "too_close_to_tell": 1}, "mean_difference": -0.0375, "mean_absolute_difference_as_percent_of_the_mean_size": 8.9, "mean_absolute_difference_in_changes_between_members_as_percent_of_their_mean_size": 1.0}}}, {"quantity": "shift from free Hf(MeCp)2Me(OMe)'s C bonded to 3 H and O, in eV", "methods_and_checks": ["Plane-wave PAW DFT in VASP 6.6.1, as the difference of total energies with and without a core hole, corrected on a surface for the hole's periodic images. Each functional takes the same structure, which r²SCAN+rVV10 in our DFT code relaxed, mostly from a learned potential's proposal. Each element's binding energies are tied to one measured line, so the functionals' agreement on their size shows little, and it's their changes between members that test them. The runs have a frozen core, and on our test molecules r²SCAN's 2p shifts of Al, Si, P and S were on average 6 to 7% larger than all-electron PySCF's, by up to 0.6 eV, and some metals' were off by as large a share or more. A small shift whose initial- and final-state parts nearly cancel can be off by a larger one. A member with unlike atoms of an element gives the sort that its note names. Unless the quantity names an element, that atom can be of another element from one member to the next, as the one that binds comes first. Outside metals each face has its own zero, its vacuum level, so a change of binding energy between faces includes that of their potentials, and spectra wouldn't show it as it stands. Members can differ in their site and coverage, and their own records have the known errors."], "members": [{"member": "hydroxylated α-Al₂O₃(0001), with 15.3 bridging OH per nm²", "note": "1s of C in Hf(MeCp)2Me(OMe) (which has no bond to the surface), bonded to 3 H and O; counted from free Hf(MeCp)2Me(OMe)'s C bonded to 3 H and O; its sort is unchecked against measurements", "r²SCAN": -1.13, "HSE06": -1.13, "PBEsol": -1.17}, {"member": "α-cristobalite SiO₂(101) with 4.9 single silanols per nm²", "note": "1s of C in Hf(MeCp)2Me(OMe) (which has no bond to the surface), bonded to 3 H and O; counted from free Hf(MeCp)2Me(OMe)'s C bonded to 3 H and O; its sort is unchecked against measurements", "r²SCAN": -0.16, "HSE06": -0.16, "PBEsol": -0.2}, {"member": "hydroxylated monoclinic ZrO₂(-111), with 4.5 bridging OH per nm²", "note": "1s of C in Hf(MeCp)2Me(OMe), bonded to 3 H and O; counted from free Hf(MeCp)2Me(OMe)'s C bonded to 3 H and O; its sort is unchecked against measurements", "r²SCAN": -1.0, "HSE06": -0.95, "PBEsol": -1.06}, {"member": "hydroxylated monoclinic HfO₂(-111), with 2.3 terminal OH and 2.3 bridging OH per nm²", "note": "1s of C in Hf(MeCp)2Me(OMe), bonded to 3 H and O; counted from free Hf(MeCp)2Me(OMe)'s C bonded to 3 H and O; its own record has a doubt; its sort is unchecked against measurements", "r²SCAN": -0.58, "HSE06": -0.53, "PBEsol": -0.67}], "agreement": {"margin": 0.1, "all methods": {"on_each_member's_sign": {"agree": 4, "disagree": 0}, "on_each_pair's_order": {"agree": 6, "disagree": 0}}, "HSE06 against r²SCAN": {"on_each_member's_sign": {"agree": 4, "disagree": 0}, "on_each_pair's_order": {"agree": 6, "disagree": 0}, "mean_difference": 0.025, "mean_absolute_difference_as_percent_of_the_mean_size": 3.5, "mean_absolute_difference_in_changes_between_members_as_percent_of_their_mean_size": 6.0}, "PBEsol against r²SCAN": {"on_each_member's_sign": {"agree": 4, "disagree": 0}, "on_each_pair's_order": {"agree": 6, "disagree": 0}, "mean_difference": -0.0575, "mean_absolute_difference_as_percent_of_the_mean_size": 8.0, "mean_absolute_difference_in_changes_between_members_as_percent_of_their_mean_size": 5.1}}}, {"quantity": "shift from free Hf(MeCp)2Me(OMe)'s C bonded to 3 C and Hf, in eV", "methods_and_checks": ["Plane-wave PAW DFT in VASP 6.6.1, as the difference of total energies with and without a core hole, corrected on a surface for the hole's periodic images. Each functional takes the same structure, which r²SCAN+rVV10 in our DFT code relaxed, mostly from a learned potential's proposal. Each element's binding energies are tied to one measured line, so the functionals' agreement on their size shows little, and it's their changes between members that test them. The runs have a frozen core, and on our test molecules r²SCAN's 2p shifts of Al, Si, P and S were on average 6 to 7% larger than all-electron PySCF's, by up to 0.6 eV, and some metals' were off by as large a share or more. A small shift whose initial- and final-state parts nearly cancel can be off by a larger one. A member with unlike atoms of an element gives the sort that its note names. Unless the quantity names an element, that atom can be of another element from one member to the next, as the one that binds comes first. Outside metals each face has its own zero, its vacuum level, so a change of binding energy between faces includes that of their potentials, and spectra wouldn't show it as it stands. Members can differ in their site and coverage, and their own records have the known errors."], "members": [{"member": "hydroxylated α-Al₂O₃(0001), with 15.3 bridging OH per nm²", "note": "1s of C in Hf(MeCp)2Me(OMe) (which has no bond to the surface), bonded to 3 C and Hf; counted from free Hf(MeCp)2Me(OMe)'s C bonded to 3 C and Hf; its sort is unchecked against measurements", "r²SCAN": -0.85, "HSE06": -0.86, "PBEsol": -0.87}, {"member": "α-cristobalite SiO₂(101) with 4.9 single silanols per nm²", "note": "1s of C in Hf(MeCp)2Me(OMe) (which has no bond to the surface), bonded to 3 C and Hf; counted from free Hf(MeCp)2Me(OMe)'s C bonded to 3 C and Hf; its sort is unchecked against measurements", "r²SCAN": 0.13, "HSE06": 0.12, "PBEsol": 0.1}, {"member": "hydroxylated monoclinic ZrO₂(-111), with 4.5 bridging OH per nm²", "note": "1s of C in Hf(MeCp)2Me(OMe), bonded to 3 C and Hf; counted from free Hf(MeCp)2Me(OMe)'s C bonded to 3 C and Hf; its sort is unchecked against measurements", "r²SCAN": -0.64, "HSE06": -0.66, "PBEsol": -0.66}, {"member": "hydroxylated monoclinic HfO₂(-111), with 2.3 terminal OH and 2.3 bridging OH per nm²", "note": "1s of C in Hf(MeCp)2Me(OMe), bonded to 3 C and Hf; counted from free Hf(MeCp)2Me(OMe)'s C bonded to 3 C and Hf; its own record has a doubt; its sort is unchecked against measurements", "r²SCAN": -0.3, "HSE06": -0.3, "PBEsol": -0.35}], "agreement": {"margin": 0.1, "all methods": {"on_each_member's_sign": {"agree": 3, "disagree": 0, "too_close_to_tell": 1}, "on_each_pair's_order": {"agree": 6, "disagree": 0}}, "HSE06 against r²SCAN": {"on_each_member's_sign": {"agree": 4, "disagree": 0}, "on_each_pair's_order": {"agree": 6, "disagree": 0}, "mean_difference": -0.01, "mean_absolute_difference_as_percent_of_the_mean_size": 2.1, "mean_absolute_difference_in_changes_between_members_as_percent_of_their_mean_size": 1.8}, "PBEsol against r²SCAN": {"on_each_member's_sign": {"agree": 3, "disagree": 0, "too_close_to_tell": 1}, "on_each_pair's_order": {"agree": 6, "disagree": 0}, "mean_difference": -0.03, "mean_absolute_difference_as_percent_of_the_mean_size": 6.3, "mean_absolute_difference_in_changes_between_members_as_percent_of_their_mean_size": 3.0}}}, {"quantity": "shift from free Hf(MeCp)2Me(OMe)'s C bonded to 3 H and Hf, in eV", "methods_and_checks": ["Plane-wave PAW DFT in VASP 6.6.1, as the difference of total energies with and without a core hole, corrected on a surface for the hole's periodic images. Each functional takes the same structure, which r²SCAN+rVV10 in our DFT code relaxed, mostly from a learned potential's proposal. Each element's binding energies are tied to one measured line, so the functionals' agreement on their size shows little, and it's their changes between members that test them. The runs have a frozen core, and on our test molecules r²SCAN's 2p shifts of Al, Si, P and S were on average 6 to 7% larger than all-electron PySCF's, by up to 0.6 eV, and some metals' were off by as large a share or more. A small shift whose initial- and final-state parts nearly cancel can be off by a larger one. A member with unlike atoms of an element gives the sort that its note names. Unless the quantity names an element, that atom can be of another element from one member to the next, as the one that binds comes first. Outside metals each face has its own zero, its vacuum level, so a change of binding energy between faces includes that of their potentials, and spectra wouldn't show it as it stands. Members can differ in their site and coverage, and their own records have the known errors."], "members": [{"member": "hydroxylated α-Al₂O₃(0001), with 15.3 bridging OH per nm²", "note": "1s of C in Hf(MeCp)2Me(OMe) (which has no bond to the surface), bonded to 3 H and Hf; counted from free Hf(MeCp)2Me(OMe)'s C bonded to 3 H and Hf; its sort is unchecked against measurements", "r²SCAN": -0.55, "HSE06": -0.55, "PBEsol": -0.58}, {"member": "α-cristobalite SiO₂(101) with 4.9 single silanols per nm²", "note": "1s of C in Hf(MeCp)2Me(OMe) (which has no bond to the surface), bonded to 3 H and Hf; counted from free Hf(MeCp)2Me(OMe)'s C bonded to 3 H and Hf; its sort is unchecked against measurements", "r²SCAN": 0.31, "HSE06": 0.3, "PBEsol": 0.28}, {"member": "hydroxylated monoclinic ZrO₂(-111), with 4.5 bridging OH per nm²", "note": "1s of C in Hf(MeCp)2Me(OMe), bonded to 3 H and Hf; counted from free Hf(MeCp)2Me(OMe)'s C bonded to 3 H and Hf; its sort is unchecked against measurements", "r²SCAN": -0.54, "HSE06": -0.54, "PBEsol": -0.57}, {"member": "hydroxylated monoclinic HfO₂(-111), with 2.3 terminal OH and 2.3 bridging OH per nm²", "note": "1s of C in Hf(MeCp)2Me(OMe), bonded to 3 H and Hf; counted from free Hf(MeCp)2Me(OMe)'s C bonded to 3 H and Hf; its own record has a doubt; its sort is unchecked against measurements", "r²SCAN": -0.53, "HSE06": -0.52, "PBEsol": -0.57}], "agreement": {"margin": 0.1, "all methods": {"on_each_member's_sign": {"agree": 4, "disagree": 0}, "on_each_pair's_order": {"agree": 3, "disagree": 0, "too_close_to_tell": 3}}, "HSE06 against r²SCAN": {"on_each_member's_sign": {"agree": 4, "disagree": 0}, "on_each_pair's_order": {"agree": 3, "disagree": 0, "too_close_to_tell": 3}, "mean_difference": 0.0, "mean_absolute_difference_as_percent_of_the_mean_size": 1.0, "mean_absolute_difference_in_changes_between_members_as_percent_of_their_mean_size": 2.3}, "PBEsol against r²SCAN": {"on_each_member's_sign": {"agree": 4, "disagree": 0}, "on_each_pair's_order": {"agree": 3, "disagree": 0, "too_close_to_tell": 3}, "mean_difference": -0.0325, "mean_absolute_difference_as_percent_of_the_mean_size": 6.7, "mean_absolute_difference_in_changes_between_members_as_percent_of_their_mean_size": 1.2}}}, {"quantity": "shift from free Hf(MeCp)2Me(OMe)'s C bonded to 3 H and C, in eV", "methods_and_checks": ["Plane-wave PAW DFT in VASP 6.6.1, as the difference of total energies with and without a core hole, corrected on a surface for the hole's periodic images. Each functional takes the same structure, which r²SCAN+rVV10 in our DFT code relaxed, mostly from a learned potential's proposal. Each element's binding energies are tied to one measured line, so the functionals' agreement on their size shows little, and it's their changes between members that test them. The runs have a frozen core, and on our test molecules r²SCAN's 2p shifts of Al, Si, P and S were on average 6 to 7% larger than all-electron PySCF's, by up to 0.6 eV, and some metals' were off by as large a share or more. A small shift whose initial- and final-state parts nearly cancel can be off by a larger one. A member with unlike atoms of an element gives the sort that its note names. Unless the quantity names an element, that atom can be of another element from one member to the next, as the one that binds comes first. Outside metals each face has its own zero, its vacuum level, so a change of binding energy between faces includes that of their potentials, and spectra wouldn't show it as it stands. Members can differ in their site and coverage, and their own records have the known errors."], "members": [{"member": "hydroxylated α-Al₂O₃(0001), with 15.3 bridging OH per nm²", "note": "1s of C in Hf(MeCp)2Me(OMe) (which has no bond to the surface), bonded to 3 H and C; counted from free Hf(MeCp)2Me(OMe)'s C bonded to 3 H and C; its sort is unchecked against measurements", "r²SCAN": -1.01, "HSE06": -1.0, "PBEsol": -1.04}, {"member": "α-cristobalite SiO₂(101) with 4.9 single silanols per nm²", "note": "1s of C in Hf(MeCp)2Me(OMe) (which has no bond to the surface), bonded to 3 H and C; counted from free Hf(MeCp)2Me(OMe)'s C bonded to 3 H and C; its sort is unchecked against measurements", "r²SCAN": -0.28, "HSE06": -0.27, "PBEsol": -0.33}, {"member": "hydroxylated monoclinic ZrO₂(-111), with 4.5 bridging OH per nm²", "note": "1s of C in Hf(MeCp)2Me(OMe), bonded to 3 H and C; counted from free Hf(MeCp)2Me(OMe)'s C bonded to 3 H and C; its sort is unchecked against measurements", "r²SCAN": -0.72, "HSE06": -0.7, "PBEsol": -0.77}, {"member": "hydroxylated monoclinic HfO₂(-111), with 2.3 terminal OH and 2.3 bridging OH per nm²", "note": "1s of C in Hf(MeCp)2Me(OMe), bonded to 3 H and C; counted from free Hf(MeCp)2Me(OMe)'s C bonded to 3 H and C; its own record has a doubt; its sort is unchecked against measurements", "r²SCAN": -0.7, "HSE06": -0.67, "PBEsol": -0.76}], "agreement": {"margin": 0.1, "all methods": {"on_each_member's_sign": {"agree": 4, "disagree": 0}, "on_each_pair's_order": {"agree": 5, "disagree": 0, "too_close_to_tell": 1}}, "HSE06 against r²SCAN": {"on_each_member's_sign": {"agree": 4, "disagree": 0}, "on_each_pair's_order": {"agree": 5, "disagree": 0, "too_close_to_tell": 1}, "mean_difference": 0.0175, "mean_absolute_difference_as_percent_of_the_mean_size": 2.6, "mean_absolute_difference_in_changes_between_members_as_percent_of_their_mean_size": 3.2}, "PBEsol against r²SCAN": {"on_each_member's_sign": {"agree": 4, "disagree": 0}, "on_each_pair's_order": {"agree": 5, "disagree": 0, "too_close_to_tell": 1}, "mean_difference": -0.0475, "mean_absolute_difference_as_percent_of_the_mean_size": 7.0, "mean_absolute_difference_in_changes_between_members_as_percent_of_their_mean_size": 4.1}}}, {"quantity": "shift from the substrate's own line, of a surface atom that the species has changed, in eV", "methods_and_checks": ["Plane-wave PAW DFT in VASP 6.6.1, as the difference of total energies with and without a core hole, corrected on a surface for the hole's periodic images. Each functional takes the same structure, which r²SCAN+rVV10 in our DFT code relaxed, mostly from a learned potential's proposal. Each element's binding energies are tied to one measured line, so the functionals' agreement on their size shows little, and it's their changes between members that test them. The runs have a frozen core, and on our test molecules r²SCAN's 2p shifts of Al, Si, P and S were on average 6 to 7% larger than all-electron PySCF's, by up to 0.6 eV, and some metals' were off by as large a share or more. A small shift whose initial- and final-state parts nearly cancel can be off by a larger one. A member with unlike atoms of an element gives the sort that its note names. Unless the quantity names an element, that atom can be of another element from one member to the next, as the one that binds comes first. Outside metals each face has its own zero, its vacuum level, so a change of binding energy between faces includes that of their potentials, and spectra wouldn't show it as it stands. Members can differ in their site and coverage, and their own records have the known errors."], "members": [{"member": "hydroxylated monoclinic ZrO₂(-111), with 4.5 bridging OH per nm²", "note": "3d5/2 of surface Zr bonded to 6 O, and to O of the species; its sort is unchecked against measurements", "r²SCAN": 0.34, "HSE06": 0.37, "PBEsol": 0.31}, {"member": "hydroxylated monoclinic HfO₂(-111), with 2.3 terminal OH and 2.3 bridging OH per nm²", "note": "4f7/2 of surface Hf bonded to 6 O, and to O of the species; its own record has a doubt; its sort is unchecked against measurements", "r²SCAN": 0.09, "HSE06": 0.11, "PBEsol": 0.07}], "agreement": {"margin": 0.1, "all methods": {"on_each_member's_sign": {"agree": 1, "disagree": 0, "too_close_to_tell": 1}, "on_each_pair's_order": {"agree": 1, "disagree": 0}}, "HSE06 against r²SCAN": {"on_each_member's_sign": {"agree": 1, "disagree": 0, "too_close_to_tell": 1}, "on_each_pair's_order": {"agree": 1, "disagree": 0}, "mean_difference": 0.025, "mean_absolute_difference_as_percent_of_the_mean_size": 11.6, "mean_absolute_difference_in_changes_between_members_as_percent_of_their_mean_size": 4.0}, "PBEsol against r²SCAN": {"on_each_member's_sign": {"agree": 1, "disagree": 0, "too_close_to_tell": 1}, "on_each_pair's_order": {"agree": 1, "disagree": 0}, "mean_difference": -0.025, "mean_absolute_difference_as_percent_of_the_mean_size": 11.6, "mean_absolute_difference_in_changes_between_members_as_percent_of_their_mean_size": 4.0}}}]}